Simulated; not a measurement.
{"formula": "MnTiO4", "space_group": "I-4m2", "property": "relaxed structure and formation energy", "method": {"name": "r²SCAN+U (U = 1.7 eV on Mn and 1.4 eV on Ti)", "program": "dft", "known_error": "On oxides and halides with a U in our tests, it missed measured formation enthalpies by 0.03 eV per atom and volumes by 1% on average. Its competing phases and elements may have used any of our builds. Put on one zero, their energies agreed within 0.13 meV per atom in nine of ten, but about one magnetic run in fifty ended in another state."}, "notes": ["A learned potential took the relaxation's first steps, and DFT finished it. No distortion of lower symmetry was looked for, except any that an order of spins or orbitals brings, so the crystal may be unstable against one.", "The hull is built from a list of measured and predicted phases of these elements, in the same method. Most of those were relaxed by a learned potential and then loosely by DFT, which in a few left the potential's cell as it was.", "The energies of the metals with a U, and of O₂, F₂ and Cl₂, each have a shift that is fitted to measured formation enthalpies.", "A label such as O1 counts that element's sites, in the structure's order.", "The formation energy is relative to Mn's fitted energy, Ti's fitted energy and O₂'s fitted energy.", "The relaxed crystal is itself among the listed phases, one from the Materials Project.", "In our tests on oxides, the gap in r²SCAN with a U missed measured ones by 0.5 eV on average, and was about as often too wide as too narrow.", "r²SCAN+U can choose the wrong magnetic order, or give one to a crystal that really has none."], "structure": {"cell": {"a": 3.741, "c": 9.356}, "sites": [["Mn", "2a", 0, 0, 0], ["Ti", "2c", 0, 0.5, 0.25], ["O", "4e", 0, 0, 0.2013], ["O", "4f", 0, 0.5, 0.038]], "relaxed_in": "r²SCAN+U (U = 1.7 eV on Mn and 1.4 eV on Ti)", "before_relaxation": {"source": "a calculated one from the Alexandria database", "space_group": "I-4m2", "cell": {"a": 3.787, "c": 9.524}, "sites": [["Mn", "2a", 0, 0, 0], ["Ti", "2c", 0, 0.5, 0.25], ["O", "4e", 0, 0, 0.2018], ["O", "4f", 0, 0.5, 0.0411]]}}, "values": {"formation_energy_eV_per_atom": -2.511, "energy_above_hull_meV_per_atom": 58, "band_gap_eV": 0.69, "gap_is_direct": false, "least_direct_gap_eV": 0.94, "density_g_per_cm3": 4.23, "volume_Å3_per_atom": 10.91, "magnetic_order": "ferromagnetic", "kind_of_order_is_decided_in_this_method": true, "net_moment_μB_per_formula_unit": 3.0, "dimensions_of_bonding": 3, "is_polar": false, "nearest_neighbours_Å": {"Mn–O": 1.88, "Ti–O": 1.93}, "neighbours": {"Mn": "6 O (2 at 1.88 and 4 at 1.90 Å) [MnO₆ octahedron, angles 79 to 101°]", "Ti": "6 O (4 at 1.93 and 2 at 1.98 Å)", "O1": "1 Mn at 1.88 Å and 2 Ti at 1.93 Å", "O2": "2 Mn at 1.90 Å and 1 Ti at 1.98 Å"}, "shortest_distances_of_other_pairs_Å": {"Mn–Ti": 2.99, "Mn–Mn": 3.74, "Ti–Ti": 3.74}, "lowest_mixture_of_other_formulas": [{"formula": "MnO2", "space_group": "P4_2/mnm", "share_of_atoms": 0.5, "formation_energy_eV_per_atom": -1.836, "structure_is_from": "the Materials Project"}, {"formula": "TiO2", "space_group": "I4_1/amd", "share_of_atoms": 0.5, "formation_energy_eV_per_atom": -3.301, "structure_is_from": "the Materials Project"}], "energy_above_that_mixture_meV_per_atom": 58}, "notes_on_the_results": {"notes": ["Through its 6 O, Mn shares edges with 4 Ti, and corners with 4 Mn (Mn–O–Mn 158°). Through its 6 O, Ti shares edges with 4 Mn, and corners with 4 Ti (Ti–O–Ti 153°).", "Another structure of this formula, one from Alexandria in space group P2_1/c, lies 39 meV per atom below the crystal. That structure has a formation energy of −2.550 eV per atom and 9.9 Å³ per atom, and is listed with 12 atoms in its primitive cell. On its own mesh of k-points, that structure's gap is 1.1 eV in r²SCAN+U (a full calculation may find another magnetic order, and a gap that differs by about 1 eV).", "The TiO₂ in the mixture lies 8 meV per atom below its usual form, which is in space group P4_2/mnm (COD 9001681).", "Occupations of the d shells' natural orbitals, out of 1 for each spin, with U = 1.7 eV on Mn and 1.4 eV on Ti: Mn, majority 0.99 × 3, 0.50, 0.48 and minority 0.32, 0.29, 0.14, 0.12 × 2; Ti, majority 0.28 × 2, 0.18, 0.17 × 2 and minority 0.29, 0.28, 0.17, 0.16 × 2.", "The band gap runs from the top of the valence bands at the zone-boundary point k = (0.5, 0.5, 0) in the minority spin to the bottom of the conduction bands at the zone-boundary point k = (0, 0, 1) in the other. The least direct gap within one spin lies at the zone-boundary point k = (0, 0, 1). Here k is in the reciprocal axes of the conventional cell."]}, "run_times": {"relaxation_and_ground_state": ["The learned potential PET-OMat, first guess at the structure, which DFT may not use (6 atoms): 9 s on 4 vCPUs (AMD EPYC).", "r²SCAN+U single point, 9 runs (spin-polarised): from 7 s (6 atoms, 147 k-points) to 22 s (12 atoms, 144 k-points, light settings) on 4 vCPUs (Intel Xeon), summing to 2.0 min.", "r²SCAN+U single point (24 atoms, 128 k-points, spin-polarised, light settings): 18 s on 16 vCPUs (AMD EPYC).", "r²SCAN+U relaxation (6 atoms, 256 k-points, spin-polarised, 6 steps): 15 s on 4 vCPUs (Intel Xeon).", "r²SCAN+U single point (6 atoms, 256 k-points, light settings): 7 s on 4 vCPUs (Intel Xeon).", "r²SCAN+U single point with band energies, 2 runs (6 atoms, 576 k-points, spin-polarised): 12 s (bands at 7 k-points) and 20 s (bands at 153 k-points) on 4 vCPUs (Intel Xeon).", "Together these used 17 vCPU-minutes."]}}